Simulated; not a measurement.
{"formula": "La3ZnAl2", "space_group": "P-3m1", "property": "electric field gradients and quadrupole couplings", "method": {"name": "r²SCAN", "program": "dft", "known_error": "In our tests on 74 crystals, 83 quadrupole couplings of various elements lay typically 10% from the measured ones, and within 25% four times in five, though small ones can be far off."}, "notes": ["The gradients are for atoms at rest. Vzz is the tensor's principal value of largest size. A coupling is the size of eQVzz/h, for the isotope's tabulated quadrupole moment Q (Stone, IAEA, INDC(NDS)-0833, 2021). A site's number counts its element's sites in the structure's order.", "At La1, La2, La3 and Zn, a coarser mesh of k-points may change the gradient by up to a quarter, or by 0.04 × 10²¹ V/m² where it is small."], "caution": "Some of these results are doubtful; see the notes after them.", "structure": {"cell": {"a": 5.376, "c": 13.178}, "sites": [["La", "2c", 0, 0, 0.2484], ["La", "2d", "1/3", "2/3", 0.0845], ["La", "2d", "1/3", "2/3", 0.5864], ["Zn", "2d", "1/3", "2/3", 0.8354], ["Al", "1a", 0, 0, 0], ["Al", "1b", 0, 0, 0.5], ["Al", "2d", "1/3", "2/3", 0.3329]], "relaxed_in": "r²SCAN", "starting_structure": "a calculated one from the Alexandria database"}, "values": {"sites": {"La1": {"Vzz_1e21_V_per_m2": -1.93, "asymmetry": 0.0, "isotope": "139La", "quadrupole_coupling_size_MHz": 9.59, "highest_NQR_line_MHz": 2.06}, "La2": {"Vzz_1e21_V_per_m2": 0.8, "asymmetry": 0.0, "isotope": "139La", "quadrupole_coupling_size_MHz": 3.99, "highest_NQR_line_MHz": 0.854}, "La3": {"Vzz_1e21_V_per_m2": 0.68, "asymmetry": 0.0, "isotope": "139La", "quadrupole_coupling_size_MHz": 3.4, "highest_NQR_line_MHz": 0.73}, "Zn": {"Vzz_1e21_V_per_m2": 0.39, "asymmetry": 0.0, "isotope": "67Zn", "quadrupole_coupling_size_MHz": 1.15, "highest_NQR_line_MHz": 0.344}, "Al1": {"Vzz_1e21_V_per_m2": -0.12, "asymmetry": 0.0, "Vzz_axis": "along c (towards a neighbouring La)", "isotope": "27Al", "quadrupole_coupling_size_MHz": 0.428, "highest_NQR_line_MHz": 0.128}, "Al2": {"Vzz_1e21_V_per_m2": -0.4, "asymmetry": 0.0, "Vzz_axis": "along c (towards a neighbouring La)", "isotope": "27Al", "quadrupole_coupling_size_MHz": 1.42, "highest_NQR_line_MHz": 0.425}, "Al3": {"Vzz_1e21_V_per_m2": 0.1, "asymmetry": 0.0, "Vzz_axis": "along c (towards a neighbouring La)", "isotope": "27Al", "quadrupole_coupling_size_MHz": 0.372, "highest_NQR_line_MHz": 0.112}}}, "ground_state": {"method": "r²SCAN", "program": "dft", "energy_above_hull_meV_per_atom": 59, "magnetic_order": "none"}, "notes_on_the_results": {"notes": ["At Al1, a coarser mesh of k-points changes the gradient by 7%.", "At Al3, a coarser mesh of k-points changes the gradient by 6%.", "By Löwdin's projections, Al1's p orbital along the axis of Vzz holds 0.81 electrons, and the two across it 0.81 each on average; Al2's p orbital along the axis of Vzz holds 0.71 electrons, and the two across it 0.68 each on average; Al3's p orbital along the axis of Vzz holds 0.75 electrons, and the two across it 0.76 each on average. These counts move charge from anions to cations, so they compare only between sites with like neighbours, and to about 0.03 electron. In our tests an imbalance of under 0.2 electron followed the gradient poorly."]}, "run_times": {"this_property": ["r²SCAN single point with electric field gradients (12 atoms, 576 k-points): 11 s on 16 vCPUs (AMD EPYC).", "r²SCAN single point with electric field gradients (12 atoms, 243 k-points): 17 s on 4 vCPUs (AMD EPYC).", "r²SCAN single point (12 atoms, 243 k-points): 26 s on 4 vCPUs (AMD EPYC).", "Together these used 5.8 vCPU-minutes."]}}